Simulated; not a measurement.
{"formula": "Rb6O2BrCl", "space_group": "Cmmm", "property": "relaxed structure and formation energy", "method": {"name": "r²SCAN+rVV10", "program": "dft"}, "notes": ["A learned potential took the relaxation's first steps, and DFT finished it. No distortion of lower symmetry was looked for, except any that an order of spins or orbitals brings, so the crystal may be unstable against one.", "The hull is built from a list of measured and predicted phases of these elements, in the same method. Most of those were relaxed by a learned potential and then loosely by DFT, which in a few left the potential's cell as it was.", "A label such as Rb1 counts that element's sites, in the structure's order.", "The formation energy is relative to bcc Rb, O₂ molecules, solid Br₂ and Cl₂ molecules.", "Our list of phases has no other structure of this formula, so none was compared."], "caution": "Some of these results are doubtful; see the notes after them.", "values": {"formation_energy_eV_per_atom": -1.509, "energy_above_hull_meV_per_atom": 30, "cohesive_energy_eV_per_atom": 2.86, "band_gap_eV": 0.96, "gap_is_direct": true, "least_direct_gap_eV": 0.96, "density_g_per_cm3": 3.54, "volume_Å3_per_atom": 30.93, "magnetic_order": "none", "dimensions_of_bonding": 3, "is_polar": false, "nearest_neighbours_Å": {"Rb–O": 2.71, "Rb–Cl": 3.39, "Rb–Br": 3.43}, "neighbours": {"Rb1": "2 O at 2.78 Å (180° apart), 2 Br at 3.73 Å and 2 Cl at 3.73 Å [RbO₂Br₂Cl₂ octahedron, uneven bonds]", "Rb2": "2 O at 2.73 Å (151° apart) and 2 Cl at 3.39 Å [RbO₂Cl₂, with angles of 98, 110 and 151°]", "Rb3": "2 O at 2.71 Å (154° apart) and 2 Br at 3.43 Å [RbO₂Br₂, with angles of 98, 108 and 154°]", "O": "6 Rb (2 at 2.71, 2 at 2.73 and 2 at 2.78 Å)", "Br": "8 Rb (4 at 3.43 and 4 at 3.73 Å)", "Cl": "8 Rb (4 at 3.39 and 4 at 3.73 Å)"}, "shortest_distances_of_other_pairs_Å": {"Rb–Rb": 3.79}, "lowest_mixture_of_other_formulas": [{"formula": "Rb3OBr", "space_group": "Pnma", "share_of_atoms": 0.5, "formation_energy_eV_per_atom": -1.483, "structure_is_by_analogy": true}, {"formula": "Rb3OCl", "space_group": "Pnma", "share_of_atoms": 0.5, "formation_energy_eV_per_atom": -1.596, "structure_is_from": "the Materials Project"}], "energy_above_that_mixture_meV_per_atom": 30}, "structure": {"cell": {"a": 10.551, "b": 10.544, "c": 5.56}, "sites": [["Rb", "4e", 0.25, 0.25, 0], ["Rb", "4h", 0.3156, 0, 0.5], ["Rb", "4j", 0, 0.1912, 0.5], ["O", "4f", 0.25, 0.25, 0.5], ["Br", "2a", 0, 0, 0], ["Cl", "2b", 0.5, 0, 0]], "relaxed_in": "r²SCAN+rVV10", "before_relaxation": {"source": "a calculated one, made by putting other elements into a structure from the Materials Project or the Crystallography Open Database and relaxing it with the learned potential PET-OMat", "space_group": "Cmmm", "cell": {"a": 10.869, "b": 10.889, "c": 5.656}, "sites": [["Rb", "4e", 0.25, 0.25, 0], ["Rb", "4h", 0.3109, 0, 0.5], ["Rb", "4j", 0, 0.1946, 0.5], ["O", "4f", 0.25, 0.25, 0.5], ["Br", "2a", 0, 0, 0], ["Cl", "2b", 0.5, 0, 0]]}}, "notes_on_the_results": {"notes": ["No moments survive from a start with parallel spins.", "The band gap is direct, at Γ.", "At its size, the gap in r²SCAN+rVV10 is typically 20 to 40% too narrow, by our tests, and can be under half the real one."], "on_the_method": {"known_error": "On compounds with a large volume per atom in our tests, it missed measured formation enthalpies by 0.06 eV per atom and volumes by 1.7% on average. Its competing phases and elements may have used any of our builds. Put on one zero, their energies agreed within 0.13 meV per atom in nine of ten, but about one magnetic run in fifty ended in another state."}}, "run_times": {"relaxation_and_ground_state": ["The learned potential PET-MAD, first guess at the structure, which DFT may not use (10 atoms): 13 s on 4 vCPUs (Intel Xeon).", "r²SCAN+rVV10 single point, 2 runs (10 atoms): 20 s (36 k-points, spin-polarised) and 27 s (128 k-points) on 4 vCPUs (Intel Xeon).", "r²SCAN+rVV10 relaxation (10 atoms, 54 k-points, 5 steps): 18 s on 16 vCPUs (Intel Xeon).", "r²SCAN+rVV10 single point with band energies (10 atoms, 72 k-points, bands at 94 k-points): 8 s on 16 vCPUs (Intel Xeon).", "r²SCAN+rVV10 single point with band energies (10 atoms, 72 k-points, bands at 4 k-points): 13 s on 4 vCPUs (Intel Xeon).", "Together these used 12 vCPU-minutes."]}}